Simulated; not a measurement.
{"formula": "RbPbVBr6", "space_group": "C2", "property": "magnetic ground state among collinear orders", "method": {"name": "r²SCAN+U+rVV10 (U = 1 eV on V)", "program": "dft", "known_error": "On oxides and halides with a U in our tests, it told rightly whether a magnet has a net moment or is an antiferromagnet in 158 of 184, missed measured ordered moments by 0.3 μB on average, and gave an order to 10 of 11 that really have none. Its competing phases and elements may have used any of our builds. Put on one zero, their energies agreed within 0.13 meV per atom in nine of ten, but about one magnetic run in fifty ended in another state."}, "notes": ["The moments are spins alone, and a site's is that within a sphere whose radius is about 0.4 of its atom's shortest bond.", "The values with spin–orbit coupling rest on a further run, with no atom moved and the spins started along c. All the others leave it out.", "The crystal's structure is within 0.1 Å of space group P312.", "In our tests on five chlorides and bromides, the gap in r²SCAN with a U was up to 1.5 eV too narrow.", "With a U, an order of the d orbitals can distort a crystal far more than it really does."], "caution": "Some of these results are doubtful; see the notes after them.", "structure": {"cell": {"a": 7.3, "b": 12.741, "c": 6.986, "beta": 90.02}, "sites": [["Rb", "2a", 0, 0, 0], ["Pb", "2b", 0, 0.6653, 0.5], ["V", "2b", 0, 0.333, 0.5], ["Br", "4c", 0.1288, 0.477, 0.7192], ["Br", "4c", 0.1489, 0.1955, 0.7178], ["Br", "4c", 0.2178, 0.8273, 0.7168]], "relaxed_in": "r²SCAN+U+rVV10 (U = 1 eV on V)", "starting_structure": "a calculated one from the Alexandria database"}, "values": {"magnetic_order": "ferromagnetic", "kind_of_order_is_decided_in_this_method": false, "net_moment_μB_per_formula_unit": 2.0, "magnetisation_T": 0.072, "site_moments_μB": {"V": 1.86}, "with_spin_orbit": {"sizes_of_spin_moments_μB": {"V": 1.86}, "net_spin_moment_μB_per_formula_unit": 2.0}, "without_it_on_the_same_k_points": {"sizes_of_spin_moments_μB": {"V": 1.86}, "net_spin_moment_μB_per_formula_unit": 2.0}, "list_of_orders": [{"order": "spins opposed in all of the V–V pairs at 6.99 Å, none at 7.30 Å and none at 7.34 Å", "energy_meV_per_magnetic_atom": -0.1}, {"order": "spins opposed in half of the V–V pairs at 6.99 Å, none at 7.30 Å and none at 7.34 Å", "energy_meV_per_magnetic_atom": 0.0}, {"order": "parallel spins", "energy_meV_per_magnetic_atom": 0}, {"order": "spins opposed in all of the V–V pairs at 6.99 Å, all at 7.30 Å and half at 7.34 Å", "energy_meV_per_magnetic_atom": 1.2}]}, "ground_state": {"method": "r²SCAN+U+rVV10", "program": "dft", "energy_above_hull_meV_per_atom": 65}, "notes_on_the_results": {"notes": ["By their coarse meshes of k-points, the list's energies can be several meV off.", "The crystal's relaxation began in space group P312 with 9 atoms in the primitive cell, and didn't keep that symmetry.", "The magnetic order is undecided, since the lowest states are too close to rank with confidence. One of them has opposed spins and no net moment, and the values are for another.", "No state is clearly lower than this one, of those found from nine collinear starts. The list's distances and energies, per V, are from rougher runs with fewer k-points, on the structure relaxed from parallel spins. With the full k-points, and relaxed only where that promised a gain, the best other state lies 0.1 meV per V lower. That is so slight that parallel spins are shown by convention. The gap depends on the order: in r²SCAN+U+rVV10 and on the same k-points, another state, with opposed spins and no net moment, has a gap that is 0.07 eV wider. In the rougher runs, an opposed order at +1.5 meV per V has a gap in r²SCAN+U+rVV10 that is 0.22 eV wider than parallel spins'. The list leaves out further states, from +1.3 up.", "The electrons with a U may settle in several states, and this is the lowest that a search found in this cell. The orbitals with a U have less symmetry than the starting structure, and the atoms were free to follow."]}}